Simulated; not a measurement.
{"defect": "Mg in place of Hf", "place": "3.0 Å from the electrode's outer plane at interface 1", "stack": "orthorhombic Hf₀.₅Zr₀.₅O₂ between TiN(111) electrodes with 5.6 more O per nm²", "series": ["Mg in place of the oxide's cation, in a stack of orthorhombic Hf₀.₅Zr₀.₅O₂ between TiN(111) electrodes with 5.6 more O per nm², by its depth", "Impurities in place of the oxide's cation at interface 1, in a stack of orthorhombic Hf₀.₅Zr₀.₅O₂ between TiN(111) electrodes with 5.6 more O per nm², by the element", "Mg in place of the oxide's cation at the interface, for orthorhombic Hf₀.₅Zr₀.₅O₂ between electrodes, by the electrode"], "model": "The clean cell has 374 atoms and an area of 160 Å², with sides of 15.2 and 10.5 Å. It repeats the electrode and the oxide with no vacuum, so it's a shorted capacitor with two interfaces, whose outer planes of metal are 18.1 Å apart. The electrode is 7 atomic planes of rock-salt TiN(111), ending in Ti. It's strained by +1.6% and +1.3% in the plane, to fit the oxide, which has r²SCAN's lattice. The oxide has 9 O atoms beyond its formula for each interface. Its interior is polarised across the layers, from interface 2 towards interface 1, and its planes of Hf and Zr alternate. From interface 1 to 2, its planes of 12 cations have 20, 24, 25, 24, 24, 24 and 21 O atoms before, between and after them. The oxide's first layer at interface 1 is polarised the other way, which makes a head-to-head wall about 5 Å in, with an extra O atom. The learned potential PET-MAD annealed its faces from 2200 K, with springs that kept the electrode whole and the layers from mixing. r²SCAN took the lowest of 3 such stacks, tried 14 local disturbances on it (none of the last round lowered it by over 0.06 eV), and relaxed its atoms and period. It is one model, and a real interface has many structures. The Zr atoms at the head-to-head wall can trap electrons, which then count in the charge state of a defect beside them.", "method": "Plane-wave PAW DFT, with waves that fade out about a cutoff of 510 eV and end at 561, a shifted 2×2×1 k-mesh and 0.2 eV of Gaussian smearing, extrapolated to none. The meta-GGA r²SCAN relaxed all the atoms. The screened hybrid HSE06, the meta-GGA LAK and the GGA PBEsol are single points on its structures. Each functional's last run had a search for lower electronic states, and a free spin unless a note says otherwise. A hybrid gives the oxide the widest gap of these, and is the least suited to the metal. The learned potential PET-MAD relaxed 14 starts at this site. r²SCAN relaxed 3 of the resulting forms. Before r²SCAN's lowest form was chosen, another learned potential relaxed 64 distortions of the best so far, which gave no new form to try. The lattice is the clean stack's. Every formation energy includes r²SCAN's step to a 4×4×1 mesh, which is −0.00 eV. The oxide's band edges are its bulk's in the same functional, lined up by the potential at its inner atoms. The cell is neutral, so any charge on the defect comes from the electrodes, whose Fermi level sets it. Every value is for this cell's 6.3 × 10¹³ defects per cm², with no correction to a lone defect. Inside the oxide that density favours smaller charges, lowers a positive defect's levels and raises a negative one's. No value has vibrations or temperature.", "known_errors": "Against 10 measured barriers for electrons, in stacks with stoichiometric interfaces, HSE06 was 1.34 eV off on average (42% of their size), mostly too low. That failed our check, as it did no better between like cases than predicting no change. Against 8 measured barriers for electrons, in stacks with oxidised interfaces, HSE06 was 0.80 eV off on average (25% of their size), mostly too low. That failed our check, as it did no better between like cases than predicting no change. A defect's shift of the barrier had the measured sign in 9 of 9 cases in HSE06, as a median over sites, though 7 of those medians were under 0.1 eV. No formation energy or size of a shift was checked. Where this model's barriers differ from a real gate's, a defect inside the oxide can take another charge there, and its energy differs by about its charge times that. In r²SCAN, doubling the cell's area (at one k-point) lowered the formation energies of charged defects inside the oxide by 0.07 to 0.21 eV in HfO₂ (four cases, averaging 3.5% of their mean size) and by 0.4 to 0.5 eV in SiO₂ (three, 23%). It moved two in amorphous Al₂O₃ by −0.1 and +0.7 eV, the second of which had rebuilt the small cell's glass, and two at an interface by up to 0.06 eV. A harder search, from other random starts, agreed within 0.02 eV in 22 of 23 sampled cases, and lowered one O vacancy in a glass by 1.4 eV (23%). Both used only PET-MAD. Further starts from another learned potential lowered 5 of 50 cases by over 0.1 eV, by a median of 0.4 eV (19%) and up to 4.8, and the method says whether this case had those. No search annealed, so a lower form can still be missed, above all in a glass.", "notes": ["In LAK, r²SCAN and PBEsol the oxide's inner atoms hold a little charge at the Fermi level, in the tails of the electrode's states or in states of their own.", "The clean oxide has filled states of its own in its gap, 1.1 eV under the Fermi level in r²SCAN.", "With a free spin HSE06 makes a false magnet of this electrode (0.19 μB on its average atom), so its values here have no spin."], "conventions": "A formation energy exchanges atoms with hcp Mg and hcp Hf. A solid element has its r²SCAN structure and no spin, and a hybrid's energy for a metal is a doubtful zero. Edges and peaks count from the Fermi level, and the near atoms' places from the defect, with z rising through the oxide from interface 1 to 2. The barrier runs from the Fermi level to the oxide's conduction edge. The bands' shift fades towards a far electrode because the two are shorted. The barrier's shift follows that of the bands back to the nearer interface, and a positive one raises the electrode's effective work function. A peak is one in the density of Kohn–Sham states on the oxide's atoms near the defect, between −5 and +2.8 eV, and isn't a charge transition level. An orbital of both spins that lay wholly on those atoms would count as two states.", "the_site_in_the_clean_stack_in_r²SCAN": [{"atom": "Hf163", "bonds_angstrom": ["O 2.05", "O 2.07", "O 2.10", "O 2.13", "O 2.16", "O 2.34", "O 2.82"], "bader_charge": 2.53}], "formation_energy_eV": {"HSE06": -0.5, "LAK": -0.79, "r²SCAN": -0.5, "PBEsol": -0.21}, "electron_barrier_of_the_clean_interface_eV": {"HSE06": 0.32, "LAK": 0.12, "r²SCAN": 0.15, "PBEsol": 0.09}, "shift_of_that_barrier_eV": {"HSE06": 0.31, "LAK": 0.25, "r²SCAN": 0.25, "PBEsol": 0.19}, "agreement_of_the_functionals": {"formation_energy": "the same sign in all, with a spread of 0.58 eV, or 116% of its mean size", "shift_of_the_barrier": "the same sign in all, with a spread of 0.12 eV, or 48% of its mean size"}, "relaxed_structure": {"r²SCAN": {"bonds_angstrom": {"Mg375": {"O365": 2.01, "O186": 2.09, "O167": 2.09, "O165": 2.11, "O185": 2.2}}, "largest_move_of_a_host_atom_angstrom": {"within 5 Å": 0.25, "beyond": 0.09}, "near_atoms_angstrom": {"Mg375": [0.0, 0.0, 0.0], "O365": [0.09, -0.92, -1.78], "O186": [-1.34, -1.37, 0.83], "O167": [1.45, -1.34, 0.68], "O165": [1.38, 1.38, 0.8], "O185": [-1.14, 1.43, 1.22], "O150": [-1.4, 1.58, -1.67], "O362": [1.68, 1.73, -1.76], "Ti136": [0.1, 0.77, -2.97], "Zr197": [0.21, -2.37, 2.06], "Zr190": [2.38, 0.06, 2.08], "Zr198": [-2.13, -0.16, 2.37], "Hf162": [-2.55, 2.3, -0.12], "Zr199": [0.23, 2.78, 2.03], "O172": [-3.41, 0.72, 0.89], "O360": [-3.06, -1.2, -1.52], "Ti135": [-1.38, -1.86, -2.93]}}}, "electrons": {"HSE06": {"oxide_edges_nearest_the_defect_in_the_clean_stack_eV": {"valence": -5.2, "conduction": 0.37}, "those_edges_as_the_layer_of_defects_shifts_them_eV": {"valence": -5.02, "conduction": 0.54}, "peaks_that_it_adds_in_that_gap": [{"eV": -0.9, "state": "filled", "states_on_the_near_atoms": 1.0, "mostly_on": ["Zr197", "Zr198", "Zr190"]}], "bader_electrons_gained_by_the_electrode": -0.85, "bader_charges": {"Mg375": 1.76, "O365": -1.45, "O186": -1.45, "O167": -1.43, "O165": -1.41, "O185": -1.43}, "their_changes_from_the_clean_stack": {"O365": -0.04, "O186": -0.03, "O167": -0.01, "O165": -0.02, "O185": -0.02}, "shift_of_the_oxide's_bands_eV_by_distance_from_that_interface": {"4 Å": 0.18, "7 Å": 0.21, "9 Å": 0.17, "12 Å": 0.12, "15 Å": 0.07}}, "LAK": {"oxide_edges_nearest_the_defect_in_the_clean_stack_eV": {"valence": -4.42, "conduction": 0.16}, "those_edges_as_the_layer_of_defects_shifts_them_eV": {"valence": -4.26, "conduction": 0.31}, "peaks_that_it_adds_in_that_gap": [{"eV": -0.7, "state": "filled", "states_on_the_near_atoms": 0.8, "mostly_on": ["Zr197", "Zr198", "Zr190"]}], "bader_electrons_gained_by_the_electrode": -0.82, "bader_charges": {"Mg375": 1.76, "O365": -1.45, "O186": -1.44, "O167": -1.42, "O165": -1.4, "O185": -1.43}, "their_changes_from_the_clean_stack": {"O365": -0.04, "O186": -0.03, "O167": -0.01, "O165": -0.02, "O185": -0.02}, "spin_on_the_near_atoms_muB": 0.0, "shift_of_the_oxide's_bands_eV_by_distance_from_that_interface": {"4 Å": 0.15, "7 Å": 0.17, "9 Å": 0.14, "12 Å": 0.1, "15 Å": 0.06}}, "r²SCAN": {"oxide_edges_nearest_the_defect_in_the_clean_stack_eV": {"valence": -4.26, "conduction": 0.19}, "those_edges_as_the_layer_of_defects_shifts_them_eV": {"valence": -4.12, "conduction": 0.33}, "peaks_that_it_adds_in_that_gap": [{"eV": -0.59, "state": "filled", "states_on_the_near_atoms": 0.7, "mostly_on": ["Zr197", "Zr198", "Zr190"]}], "bader_electrons_gained_by_the_electrode": -0.79, "bader_charges": {"Mg375": 1.77, "O365": -1.43, "O186": -1.43, "O167": -1.41, "O165": -1.39, "O185": -1.41}, "their_changes_from_the_clean_stack": {"O365": -0.04, "O186": -0.03, "O167": -0.01, "O165": -0.02, "O185": -0.03}, "spin_on_the_near_atoms_muB": 0.0, "shift_of_the_oxide's_bands_eV_by_distance_from_that_interface": {"4 Å": 0.14, "7 Å": 0.17, "9 Å": 0.14, "12 Å": 0.1, "15 Å": 0.06}}, "PBEsol": {"oxide_edges_nearest_the_defect_in_the_clean_stack_eV": {"valence": -3.74, "conduction": 0.13}, "those_edges_as_the_layer_of_defects_shifts_them_eV": {"valence": -3.63, "conduction": 0.24}, "peaks_that_it_adds_in_that_gap": [{"eV": -0.47, "state": "filled", "states_on_the_near_atoms": 0.4, "mostly_on": ["Zr198", "Zr197", "Zr190"]}], "bader_electrons_gained_by_the_electrode": -0.72, "bader_charges": {"Mg375": 1.74, "O365": -1.37, "O186": -1.38, "O167": -1.36, "O165": -1.34, "O185": -1.36}, "their_changes_from_the_clean_stack": {"O365": -0.05, "O186": -0.04, "O167": -0.02, "O165": -0.03, "O185": -0.03}, "spin_on_the_near_atoms_muB": 0.0, "shift_of_the_oxide's_bands_eV_by_distance_from_that_interface": {"4 Å": 0.11, "7 Å": 0.13, "9 Å": 0.1, "12 Å": 0.08, "15 Å": 0.05}}}, "run_times": ["search of the defect's forms with the learned potential PET-MAD (374 atoms): 435 s on 16 vCPUs (AMD EPYC).", "relaxation with r²SCAN, 4 runs (374 atoms): 123 to 1,746 s each on 32 vCPUs (AMD EPYC, AMD EPYC 9755, Intel Xeon).", "single point with r²SCAN, 4 runs (374 atoms): 703 to 1,293 s each on 32 vCPUs (AMD EPYC, AMD EPYC 9755).", "relaxations with a learned potential, and not DFT (374 atoms): 8 s on one shared H100.", "single point with HSE06, 2 runs (374 atoms): 148 to 2,319 s each on one H200.", "single point with HSE06 (374 atoms): 141 s on one H100.", "single point with LAK (374 atoms): 1,137 s on 32 vCPUs (AMD EPYC).", "single point with LAK (374 atoms): 95 s on one H100.", "single point with PBEsol (374 atoms): 508 s on 32 vCPUs (AMD EPYC).", "single point with PBEsol (374 atoms): 49 s on one H100."]}